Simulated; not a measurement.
{"formula": "RbLu(SO4)2", "space_group": "P2/c", "property": "Seebeck coefficient against doping and temperature", "of": {"carriers": "holes"}, "method": {"name": "Boltzmann equation at a constant relaxation time, on r²SCAN's bands with spin–orbit coupling", "program": "The DFT code and BoltzTraP2 26.3.1", "known_error": "In our only tests with gaps over 1 eV in r²SCAN, on three oxides and TiCoSb, whose gaps reach 2.2 eV, it fell short of all 14 measured coefficients, typically by a third. Our checks add no k-points between the lines that a note describes, so a value can occasionally be off by several times what they show, above all where many bands cross near an edge, as in a supercell."}, "notes": ["Each mass is that of one parabolic band with as many holes and the same conductivity or Seebeck coefficient.", "The values without an axis are for grains of all orientations side by side. In so low a symmetry the axes are the conductivity's principal ones, which are found anew at each doping and temperature.", "While one sign of carrier conducts, the coefficient depends on how the relaxation time changes with energy, and not on its length. The second set of values has scattering in proportion to the density of states, which in doped crystals missed measurements by more, nearly always falling short, and sometimes had the wrong sign.", "Doping only moves the Fermi level in the static crystal's bands, which is crude at 10²¹ per cm³. Phonon drag and polarons are left out, and whether the crystal can be so doped or so heated isn't calculated.", "The remaining notes are on the crystal's structure and ground state.", "The gap in r²SCAN is typically 20 to 30% too narrow, by our tests."], "caution": "Some of these results are doubtful; see the notes after them.", "structure": {"cell": {"a": 8.791, "b": 5.081, "c": 7.591, "beta": 95.73}, "sites": [["Rb", "2e", 0, 0.1866, 0.25], ["Lu", "2f", 0.5, 0.1025, 0.25], ["S", "4g", 0.286, 0.3228, 0.8424], ["O", "4g", 0.1441, 0.3166, 0.9234], ["O", "4g", 0.2812, 0.1515, 0.6832], ["O", "4g", 0.3257, 0.4044, 0.2971], ["O", "4g", 0.4191, 0.2077, 0.9597]], "relaxed_in": "r²SCAN", "starting_structure": "a calculated one from the Materials Project"}, "values": {"net_doping_per_cm3": [1e+18, 1e+19, 1e+20, 1e+21], "seebeck_coefficient_microvolt_per_K": {"300 K": [794, 595, 397, 203], "600 K": [857, 659, 460, 262], "900 K": [883, 684, 486, 287]}, "seebeck_coefficient_with_scattering_by_density_of_states_microvolt_per_K": {"300 K": [753, 555, 357, 170], "600 K": [848, 649, 451, 257], "900 K": [885, 687, 488, 291]}, "seebeck_coefficient_by_axis_microvolt_per_K": {"best conducting": {"300 K": [782, 584, 386, 189], "600 K": [841, 643, 444, 246], "900 K": [871, 672, 474, 275]}, "second": {"300 K": [827, 628, 431, 243], "600 K": [903, 704, 506, 308], "900 K": [911, 713, 514, 314]}, "third": {"300 K": [826, 628, 430, 236], "600 K": [859, 661, 462, 262], "900 K": [881, 682, 484, 284]}}, "conductivity_over_relaxation_time_1e18_per_ohm_m_s": {"300 K": [0.0015, 0.015, 0.15, 1.3], "600 K": [0.00096, 0.0096, 0.095, 0.91], "900 K": [0.00074, 0.0074, 0.074, 0.71]}, "conductivity_over_relaxation_time_by_axis_1e18_per_ohm_m_s": {"best conducting": {"300 K": [0.0034, 0.034, 0.33, 3.0], "600 K": [0.0019, 0.019, 0.19, 1.8], "900 K": [0.0014, 0.014, 0.14, 1.3]}, "second": {"300 K": [0.00071, 0.0071, 0.07, 0.66], "600 K": [0.00065, 0.0065, 0.064, 0.64], "900 K": [0.0006, 0.006, 0.06, 0.59]}, "third": {"300 K": [0.00045, 0.0045, 0.044, 0.43], "600 K": [0.00032, 0.0032, 0.032, 0.31], "900 K": [0.00025, 0.0025, 0.025, 0.24]}}, "fermi_level_below_the_valence_band_top_eV": {"300 K": [-0.19, -0.13, -0.07, 0.0], "600 K": [-0.43, -0.31, -0.19, -0.07], "900 K": [-0.68, -0.5, -0.32, -0.14]}, "conductivity_mass_in_electron_masses": {"300 K": [19, 19, 19, 21], "600 K": [29, 30, 30, 31], "900 K": [38, 38, 38, 39]}, "seebeck_mass_in_electron_masses": {"300 K": [10, 10, 10, 9.8], "600 K": [8.3, 8.3, 8.3, 8.1], "900 K": [6.8, 6.8, 6.8, 6.6]}, "highest_power_factor_over_relaxation_time_1e10_W_per_m_K2_s": {"300 K": 5.5, "600 K": 6.2, "900 K": 5.9}, "doping_at_that_power_factor_per_cm3": {"300 K": 1e+21, "600 K": 1e+21, "900 K": 1e+21}, "seebeck_coefficient_at_that_power_factor_microvolt_per_K": {"300 K": 203, "600 K": 262, "900 K": 287}, "gap_of_these_bands_eV": 6.79}, "ground_state": {"method": "r²SCAN", "program": "dft", "energy_above_hull_meV_per_atom": 0, "magnetic_order": "none"}, "notes_on_the_results": {"notes": ["The holes are so heavy that they may hop rather than move in bands, which the calculation assumes.", "The bands have a gap of 6.79 eV, against a gap of 6.80 eV without spin–orbit coupling.", "Within 0.3 eV of their top, the valence bands have maxima at the zone-boundary point k = (0.5, 0, 0) (one valley), at the zone-boundary point k = (0.5, 0.5, −0.5) (one valley, 0.03 eV lower), at the zone-boundary point k = (0.5, 0, 0) (one valley, 0.05 eV lower), at the zone-boundary point k = (0.5, 0.5, −0.5) (one valley, 0.06 eV lower) and further off at other points. Here k is in the reciprocal axes of the conventional cell. Valleys with a barrier of under 15 meV between them count as one. Where two bands cross, the interpolation can make the crossing look like a valley.", "The sums count the calculated bands' states within 1.2 eV of the band edges, with BoltzTraP2's limit on the Fermi function's argument (fd._FD_XMAX) set to 60. For the second set, our script finds the mean squared velocity at each energy in bins of 0.005 meV, on up to eight randomly shifted k-meshes.", "BoltzTraP2 interpolated the bands from 344 k-points that symmetry leaves distinct, and misses further points near the edges by about 1 meV. The crystal's lattice planes lie up to 8.7 Å apart, so each k-point near a band edge was put on a line of 12 across the zone, at right angles to those planes. As a check, the sums were repeated with lines of half as many, and with a Fourier series that is smoother from one line to the next, each time with other random shifts. That changes the given tables of Seebeck coefficients and conductivities by 3% or less, with a coefficient's size taken as at least 86 μV/K and at most 500.", "The highest power factor is sought among the dopings of 10¹⁷ to 10²¹ per cm³ that give the coefficient the carriers' own sign, and leave the Fermi level within 0.5 eV of the gap. At 300, 600 and 900 K it is still rising at one of those limits."]}, "run_times": {"this_property": ["r²SCAN+SOC single point with band energies, 3 runs (24 atoms, 32 k-points): from 29 s (bands at 39 k-points) to 58 s (bands at 45 k-points) on 16 vCPUs, summing to 2.4 min.", "r²SCAN+SOC single point with band energies, 2 runs (24 atoms, 32 k-points): 2.8 min (bands at 131 k-points) and 10 min (bands at 132 k-points) on 16 vCPUs (Intel Xeon).", "BoltzTraP2, band interpolation and Boltzmann transport, 3 runs (24 atoms, 23 bands): from 35 s (344 irreducible k-points) to 38 s (236 irreducible k-points) on 4 vCPUs (AMD EPYC), summing to 1.8 min.", "BoltzTraP2, band interpolation and search for valleys (24 atoms, 23 bands, 87 irreducible k-points): 3 s on 4 vCPUs (AMD EPYC).", "Together these used 4.2 vCPU-hours."]}}